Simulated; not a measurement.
{"formula": "C12H11Cl2N5O2", "space_group": "P-1", "property": "band gap", "method": {"name": "HSE06, without phonons or spin–orbit coupling, but for the values that name the coupling", "program": "dft", "known_error": ""}, "notes": ["Coordinates of k are in the reciprocal axes of the conventional cell."], "values": {"band_gap_eV": 3.83, "gap_type": "indirect", "valence_top_at": "zone-boundary point k = (0, 0.5, 0)", "conduction_bottom_at": "zone-boundary point k = (0.5, 0, 0)", "least_direct_gap_eV": 3.96, "least_direct_gap_at": "zone-boundary point k = (0, 0.5, −0.5)", "band_gap_with_spin_orbit_eV": 3.83}, "structure": {"cell": {"a": 5.921, "b": 8.228, "c": 14.34, "alpha": 99.48, "beta": 101.34, "gamma": 93.6}, "sites": [["C", "2i", 0.0395, 0.1615, 0.3816], ["C", "2i", 0.0798, 0.909, 0.276], ["C", "2i", 0.1076, 0.1675, 0.6964], ["C", "2i", 0.1313, 0.8603, 0.9126], ["C", "2i", 0.1391, 0.6384, 0.1654], ["C", "2i", 0.1511, 0.9156, 0.5928], ["C", "2i", 0.1534, 0.0751, 0.3169], ["C", "2i", 0.2016, 0.8202, 0.2064], ["C", "2i", 0.2226, 0.0807, 0.6318], ["C", "2i", 0.3472, 0.115, 0.9083], ["C", "2i", 0.3978, 0.4069, 0.1646], ["C", "2i", 0.4391, 0.5371, 0.6882], ["H", "2i", 0.0394, 0.1169, 0.1254], ["H", "2i", 0.0278, 0.4049, 0.8221], ["H", "2i", 0.1528, 0.7291, 0.8952], ["H", "2i", 0.1294, 0.6181, 0.0876], ["H", "2i", 0.1691, 0.296, 0.7246], ["H", "2i", 0.1398, 0.8955, 0.9899], ["H", "2i", 0.3005, 0.1371, 0.2983], ["H", "2i", 0.3692, 0.1418, 0.6123], ["H", "2i", 0.3418, 0.3527, 0.0886], ["H", "2i", 0.3278, 0.5427, 0.6198], ["H", "2i", 0.3994, 0.8892, 0.8355], ["O", "2i", 0.2359, 0.2028, 0.9557], ["O", "2i", 0.4758, 0.8027, 0.121], ["N", "2i", 0.3162, 0.5415, 0.2073], ["N", "2i", 0.316, 0.9511, 0.8838], ["N", "2i", 0.3654, 0.9046, 0.183], ["N", "2i", 0.4191, 0.5796, 0.3021], ["N", "2i", 0.446, 0.647, 0.7707], ["Cl", "2i", 0.135, 0.3659, 0.4296], ["Cl", "2i", 0.2945, 0.8088, 0.5125]], "relaxed_in": "r²SCAN+rVV10", "starting_structure": "a measured one from the Crystallography Open Database"}, "ground_state": {"method": "r²SCAN+rVV10", "program": "dft", "energy_above_hull_meV_per_atom": 351, "band_gap_eV": 3.03, "magnetic_order": "none"}, "notes_on_the_results": {"notes": ["Spin–orbit coupling doesn't change the gap in r²SCAN on this structure, and so is taken not to change HSE06's.", "The remaining notes are on the crystal's structure and ground state.", "Its volume ends 6% smaller than in the measured structure from which it began. The calculation leaves out thermal and zero-point expansion."]}, "run_times": {"this_property": ["HSE06 single point with band energies (64 atoms, 12 k-points, bands at 4 k-points): 51 s on 32 vCPUs (Intel Xeon).", "r²SCAN single point, 2 runs (64 atoms): 16 s (20 k-points) and 72 s (80 k-points) on 16 vCPUs (Intel Xeon).", "r²SCAN single point with band energies, 2 runs (64 atoms, 20 k-points): 39 s (bands at 71 k-points) and 62 s (bands at 59 k-points) on 16 vCPUs (Intel Xeon).", "r²SCAN+SOC single point with band energies (64 atoms, 20 k-points, with a search for the band edges over many further k-points): 41 s on 16 vCPUs (Intel Xeon).", "Together these used 89 vCPU-minutes.", "Of these, the runs added for a study of the band edges with spin–orbit coupling (methods run: r²SCAN, r²SCAN+SOC) used 61 vCPU-minutes.", "A calculation may also rest on runs that weren't added for it."]}}